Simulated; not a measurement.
{"formula": "Zn5Ga2Al2", "space_group": "Imma", "property": "orbital make-up of the electronic states", "method": {"name": "r²SCAN, with Löwdin's projections of the states", "program": "our DFT code", "known_error": "In our tests on 61 crystals, our DFT code and VASP agreed within 0.05 eV on a centre and 1 point on a share nine times in ten, but another choice of orbitals often changes a share by 10 to 60% of itself, and typically moves a centre by 0.1 eV, or by 0.3 for an early metal's d and 0.7 for a metal's p."}, "notes": ["Our DFT code projects the states on free atoms' orbitals, made orthogonal by Löwdin's method, and our own script averages over energy, so counts and shares are approximate.", "A shell's centre is the mean energy of the middle 80% of its filled states, over all its element's atoms, and its marks are the means around their 10% and 90% points. Its count includes its share of the bonds, so a formally empty shell has one too.", "In our tests against measurement (in arXiv:1505.05245 and arXiv:2007.11150), r²SCAN put the d states of Zn and Cd 1.6 to 3.2 eV too high.", "Energies are from the Fermi level, and states are counted down to −17 eV. A shell may have gaps between its marks, so its centre is a mean and needn't be a level. Weight in a distant band can pull a mark far out, and the centre too.", "Densities of states are of both spins, and are converged to about 5%, except beside narrow peaks and in dips. Those at the Fermi level are averaged over about 0.1 eV, so beside a steep edge they take in its tail."], "caution": "Some of these results are doubtful; see the notes after them.", "structure": {"cell": {"a": 8.422, "b": 13.564, "c": 5.106}, "sites": [["Zn", "4e", 0, 0.25, 0.886], ["Zn", "8g", 0.25, 0.0511, 0.25], ["Zn", "8h", 0, 0.1424, 0.4225], ["Ga", "4a", 0, 0, 0], ["Ga", "4c", 0.25, 0.25, 0.25], ["Al", "8g", 0.25, 0.6446, 0.25]], "relaxed_in": "r²SCAN", "starting_structure": "a calculated one from the Alexandria database"}, "values": {"filled_shells": {"Zn 3d": {"electrons_per_atom": 9.9, "centre_eV": -8.01, "lower_mark_eV": -8.4, "upper_mark_eV": -7.5}, "Ga 4s": {"electrons_per_atom": 1.5, "centre_eV": -6.37, "lower_mark_eV": -10.2, "upper_mark_eV": -1.4}, "Ga 4p": {"electrons_per_atom": 2.8, "centre_eV": -4.11, "lower_mark_eV": -8.6, "upper_mark_eV": -0.9}, "Al 3p": {"electrons_per_atom": 2.7, "centre_eV": -4.35, "lower_mark_eV": -9.0, "upper_mark_eV": -0.9}}, "states_at_the_fermi_level_per_eV_per_atom": 0.31, "mean_states_per_eV_per_atom_in_ranges_from_the_fermi_level": {"−1.5 to 0 eV": 0.28, "−0.3 to 0 eV": 0.31, "0 to 0.3 eV": 0.31, "0 to 1.5 eV": 0.33}, "shares_at_the_fermi_level_percent": {"Al 3p": 22, "Ga 4p": 21, "Ga 4s": 10, "Zn 3d": 2, "the rest": 45}, "states_at_the_fermi_level_per_eV_per_atom_of_its_element": {"Zn 3d": 0.012, "Ga 4s": 0.14, "Ga 4p": 0.3, "Al 3p": 0.31}}, "ground_state": {"method": "r²SCAN", "program": "our DFT code", "energy_above_hull_meV_per_atom": 111, "magnetic_order": "none"}, "notes_on_the_results": {"notes": ["Within 1.5 eV of the Fermi level the density of states, per eV and atom and averaged over about 0.1 eV, is highest (0.37) at +1.30 eV. Within 1.5 eV of the Fermi level it is lowest (0.25) at −1.00 eV.", "The rest of the states lies in shells that aren't named, such as most elements' outer s, or in no orbital, as between the atoms. At the Fermi level it is so large that the named shells are a poor description. Most metals' empty p shells aren't projected on, so their neighbours' counts and shares take in part of that weight."]}, "run_times": {"this_property": ["Our DFT code, r²SCAN single point with density of states (18 atoms, 8×8×8 k-mesh, 15×15×15 k-mesh for the density of states): 4.5 min on 16 vCPUs (Intel Xeon)."]}}